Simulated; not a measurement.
{"formula": "SrTi4(PO4)6", "space_group": "R-3", "property": "Seebeck coefficient against doping and temperature", "of": {"carriers": "holes"}, "method": {"name": "Boltzmann equation at a constant relaxation time, on r²SCAN's bands with spin–orbit coupling", "program": "The DFT code and BoltzTraP2 26.3.1", "known_error": "In our only tests with gaps over 1 eV in r²SCAN, on three oxides and TiCoSb, whose gaps reach 2.2 eV, it fell short of all 14 measured coefficients, typically by a third."}, "notes": ["BoltzTraP2 interpolated the bands from 21 k-points that symmetry leaves distinct, and misses further points near the edges by about 4 meV.", "Each mass is that of one parabolic band with as many holes and the same conductivity or Seebeck coefficient.", "The values without an axis are for grains of all orientations side by side.", "While one sign of carrier conducts, the coefficient depends on how the relaxation time changes with energy, and not on its length. The second set of values has scattering in proportion to the density of states, which in doped crystals missed measurements by more, nearly always falling short, and sometimes had the wrong sign.", "Doping only moves the Fermi level in the static crystal's bands, which is crude at 10²¹ per cm³. Phonon drag and polarons are left out, and whether the crystal can be so doped or so heated isn't calculated.", "The remaining notes are on the crystal's structure and ground state.", "In a wide-gap oxide of Ti, V, Nb, Ta, Mo or W, the gap in r²SCAN is typically 0 to 15% below the measured edge of absorption, by our tests."], "caution": "Some of these results are doubtful; see the notes after them.", "values": {"net_doping_per_cm3": [1e+18, 1e+19, 1e+20, 1e+21], "seebeck_coefficient_microvolt_per_K": {"300 K": [785, 586, 388, 184], "600 K": [815, 616, 418, 216], "900 K": [846, 647, 449, 250]}, "seebeck_coefficient_with_scattering_by_density_of_states_microvolt_per_K": {"300 K": [801, 603, 404, 202], "600 K": [834, 636, 437, 236], "900 K": [864, 666, 468, 269]}, "seebeck_coefficient_by_axis_microvolt_per_K": {"a": {"300 K": [782, 583, 385, 182], "600 K": [821, 623, 424, 224], "900 K": [858, 659, 461, 263]}, "c": {"300 K": [788, 590, 391, 186], "600 K": [808, 609, 410, 207], "900 K": [831, 633, 434, 233]}}, "conductivity_over_relaxation_time_1e18_per_ohm_m_s": {"300 K": [0.0015, 0.015, 0.15, 1.4], "600 K": [0.00098, 0.0097, 0.097, 0.9], "900 K": [0.00072, 0.0072, 0.072, 0.68]}, "conductivity_over_relaxation_time_by_axis_1e18_per_ohm_m_s": {"a": {"300 K": [0.0012, 0.012, 0.12, 1.1], "600 K": [0.00077, 0.0077, 0.076, 0.71], "900 K": [0.00059, 0.0059, 0.059, 0.56]}, "c": {"300 K": [0.0022, 0.022, 0.22, 2.1], "600 K": [0.0014, 0.014, 0.14, 1.3], "900 K": [0.00098, 0.0098, 0.097, 0.91]}}, "fermi_level_below_the_valence_band_top_eV": {"300 K": [-0.2, -0.14, -0.08, -0.02], "600 K": [-0.43, -0.31, -0.19, -0.07], "900 K": [-0.67, -0.5, -0.32, -0.13]}, "conductivity_mass_in_electron_masses": {"300 K": [18, 18, 18, 20], "600 K": [29, 29, 29, 31], "900 K": [39, 39, 39, 42]}, "seebeck_mass_in_electron_masses": {"300 K": [9.6, 9.5, 9.4, 8.4], "600 K": [6.0, 6.0, 6.0, 5.5], "900 K": [5.1, 5.1, 5.1, 4.9]}, "highest_power_factor_over_relaxation_time_1e10_W_per_m_K2_s": {"300 K": 4.8, "600 K": 4.2, "900 K": 4.2}, "doping_at_that_power_factor_per_cm3": {"300 K": 9e+20, "600 K": 1e+21, "900 K": 1e+21}, "seebeck_coefficient_at_that_power_factor_microvolt_per_K": {"300 K": 198, "600 K": 216, "900 K": 250}, "gap_of_these_bands_eV": 3.37}, "structure": {"cell": {"a": 8.323, "c": 22.684}, "sites": [["Sr", "3a", 0, 0, 0], ["Ti", "6c", 0, 0, 0.1492], ["Ti", "6c", 0, 0, 0.3548], ["P", "18f", 0.003, 0.2856, 0.7482], ["O", "18f", 0.0142, 0.1889, 0.0908], ["O", "18f", 0.0142, 0.8187, 0.1942], ["O", "18f", 0.0716, 0.2179, 0.4002], ["O", "18f", 0.0767, 0.2187, 0.6976]], "relaxed_in": "r²SCAN", "starting_structure": "a calculated one from the Materials Project"}, "ground_state": {"method": "r²SCAN", "program": "dft", "energy_above_hull_meV_per_atom": 0, "magnetic_order": "none"}, "notes_on_the_results": {"notes": ["The holes are so heavy that they may hop rather than move in bands, which the calculation assumes.", "The bands have a gap of 3.37 eV, against a gap of 3.38 eV without spin–orbit coupling.", "Within 0.3 eV of their top, the valence bands have maxima at the zone-boundary point k = (0, 0.5, 1) (one valley), at Γ (one valley, 0.01 eV lower), at the zone-boundary point k = (0.5, 0, 0.5) (one valley, 0.12 eV lower), at the zone-boundary point k = (0, 0, 1.5) (one valley, 0.16 eV lower) and further off at other points. Here k is in the reciprocal axes of the conventional cell. Valleys with a barrier of under 15 meV between them count as one.", "The highest power factor is sought among the dopings of 10¹⁷ to 10²¹ per cm³ that give the coefficient the carriers' own sign, and leave the Fermi level within 0.5 eV of the gap. At 600 and 900 K it is still rising at one of those limits."]}, "run_times": {"this_property": ["r²SCAN+SOC single point with band energies, 2 runs (35 atoms, 25 k-points): 27 s (bands at 18 k-points) and 42 s (bands at 39 k-points) on 16 vCPUs (AMD EPYC).", "BoltzTraP2, band interpolation and Boltzmann transport (35 atoms, 29 bands, 21 irreducible k-points): 6 s on 4 vCPUs (AMD EPYC).", "BoltzTraP2, band interpolation and search for valleys (35 atoms, 29 bands, 21 irreducible k-points): 2 s on 4 vCPUs (AMD EPYC).", "Together these used 19 vCPU-minutes."]}}